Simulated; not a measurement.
{"formula": "TlGeSbSe3", "space_group": "P2_1/m", "property": "relaxed structure and formation energy", "method": {"name": "r²SCAN+rVV10", "program": "our DFT code"}, "notes": ["The values with spin–orbit coupling rest on a further run, with no atom moved. All the others leave it out. In our tests on six compounds, our DFT code and VASP differed by 0.01 eV per atom on average in the coupling's effect on the formation energy.", "The hull is built from a list of measured and predicted phases of these elements, in the same method. Most of those were relaxed by a learned potential and then loosely by DFT, which in a few left the potential's cell as it was.", "Without spin–orbit coupling, which lowers free atoms of Tl, Pb, Bi and Po, the cohesive energy is too high.", "A label such as Se1 counts that element's sites, in the structure's order.", "Our list of phases has no other structure of this formula, so none was compared.", "Without spin–orbit coupling, a narrow gap in r²SCAN+rVV10 of a compound of Sb, Te, Hg or Tl can be too wide as well as too narrow.", "With spin–orbit coupling a gap in r²SCAN+rVV10 is usually too narrow, so it needn't be nearer the real one than the gap without."], "structure": {"cell": {"a": 9.185, "b": 3.951, "c": 9.318, "beta": 103.11}, "sites": [["Tl", "2e", 0.1969, 0.25, 0.1665], ["Ge", "2e", 0.5373, 0.25, 0.1175], ["Sb", "2e", 0.1595, 0.25, 0.6385], ["Se", "2e", 0.4805, 0.25, 0.7042], ["Se", "2e", 0.816, 0.25, 0.1317], ["Se", "2e", 0.8468, 0.25, 0.5803]], "relaxed_in": "r²SCAN+rVV10", "before_relaxation": {"source": "a calculated one from the Alexandria database", "space_group": "P2_1/m", "cell": {"a": 9.503, "b": 4.001, "c": 9.539, "beta": 104.17}, "sites": [["Tl", "2e", 0.2097, 0.25, 0.1828], ["Ge", "2e", 0.5399, 0.25, 0.1167], ["Sb", "2e", 0.1591, 0.25, 0.6407], ["Se", "2e", 0.4768, 0.25, 0.7074], ["Se", "2e", 0.8137, 0.25, 0.1368], ["Se", "2e", 0.855, 0.25, 0.5821]]}}, "values": {"formation_energy_eV_per_atom": -0.297, "energy_above_hull_meV_per_atom": 45, "cohesive_energy_eV_per_atom": 3.18, "band_gap_eV": 0.71, "gap_is_direct": false, "least_direct_gap_eV": 0.86, "density_g_per_cm3": 6.41, "volume_Å3_per_atom": 27.44, "magnetic_order": "none", "formation_energy_with_spin_orbit_eV_per_atom": -0.27, "band_gap_with_spin_orbit_eV": 0.51, "least_direct_gap_with_spin_orbit_eV": 0.79, "dimensions_of_bonding": 3, "is_polar": false, "nearest_neighbours_Å": {"Ge–Se": 2.53, "Sb–Se": 2.8, "Tl–Se": 3.17}, "neighbours": {"Tl": "7 Se at 3.17 to 3.54 Å and 1 Ge at 3.26 Å", "Ge": "3 Se (1 at 2.53 and 2 at 2.61 Å), 2 Ge at 2.91 Å and 1 Tl at 3.26 Å", "Sb": "6 Se at 2.80 to 2.88 Å [SbSe₆ octahedron, angles 86 to 93°]", "Se1": "2 Ge at 2.61 Å (98° apart), 1 Sb at 2.87 Å and 2 Tl at 3.54 Å", "Se2": "1 Ge at 2.53 Å, 2 Sb at 2.88 Å and 3 Tl (2 at 3.39 and 1 at 3.44 Å)", "Se3": "3 Sb (1 at 2.80 and 2 at 2.83 Å) and 2 Tl at 3.17 Å"}, "shortest_distances_of_other_pairs_Å": {"Ge–Sb": 3.74, "Tl–Tl": 3.95, "Sb–Sb": 3.95}, "lowest_mixture_of_other_formulas": [{"formula": "TlGeSe2", "space_group": "Pnma", "share_of_atoms": 0.667, "formation_energy_eV_per_atom": -0.393, "structure_is_from": "OQMD"}, {"formula": "Sb2Se3", "space_group": "Pnma", "share_of_atoms": 0.278, "formation_energy_eV_per_atom": -0.289, "structure_is_from": "the Materials Project"}, {"formula": "Sb", "share_of_atoms": 0.056}], "energy_above_that_mixture_meV_per_atom": 45}, "notes_on_the_results": {"notes": ["DFT reaches this structure both by itself and after a learned potential has taken the relaxation's first steps. No distortion of lower symmetry was looked for, except any that an order of spins or orbitals brings, so the crystal may be unstable against one.", "Through its 7 Se, Tl shares faces with 2 Tl, edges with 2 Tl, 1 Ge and 4 Sb, and corners with 5 Ge and 6 Sb. Through its 3 Se, Ge shares edges with 1 Tl and 2 Sb, and corners with 5 Tl and 2 Ge (Ge–Se–Ge 98°). Through its 6 Se, Sb shares edges with 4 Tl, 2 Ge and 4 Sb, and corners with 6 Tl.", "The formation energy is relative to hcp Tl, diamond Ge, rhombohedral Sb and trigonal Se.", "No moments survive from a start with parallel spins.", "The band gap is indirect, from a point near k = (0.48, 0.13, 0.04) to a point near k = (0, 0.43, 0). The least direct gap lies at a point near k = (0.08, 0, −0.23). Here k is in the reciprocal axes of the conventional cell."], "on_the_method": {"known_error": "On compounds with a large volume per atom in our tests, it missed measured formation enthalpies by 0.06 eV per atom and volumes by 1.7% on average. Its competing phases and elements may have used any of our builds. Put on one zero, their energies agreed within 0.13 meV per atom in nine of ten, but about one magnetic run in fifty ended in another state."}}, "run_times": {"relaxation_and_ground_state": ["The learned potential PET-MAD, first guess at the structure, which DFT may not use (12 atoms): 8 s on 4 vCPUs (AMD EPYC).", "Our DFT code, r²SCAN+rVV10 single point, 3 runs (12 atoms): from 8 s (40 k-points) to 24 s (24 k-points, spin-polarised) on 4 vCPUs (Intel Xeon), summing to 55 s.", "Our DFT code, r²SCAN+rVV10 relaxation, 4 runs (12 atoms): from 7 s (24 k-points, 6 steps) to 32 s (48 k-points, 12 steps) on 16 vCPUs (Intel Xeon), summing to 63 s.", "Our DFT code, r²SCAN+rVV10 relaxation (12 atoms, 18 k-points, 8 steps): 22 s on 4 vCPUs (Intel Xeon).", "Our DFT code, r²SCAN+rVV10 single point with band energies, 4 runs (12 atoms, 72 k-points): from 7 s (bands at 45 k-points) to 17 s (bands at 142 k-points) on 16 vCPUs (Intel Xeon), summing to 43 s.", "Our DFT code, r²SCAN+rVV10+SOC single point with band energies, 2 runs (12 atoms, 40 k-points): 14 s (with a search for the band edges over many further k-points) and 21 s (bands at 14 k-points) on 16 vCPUs (Intel Xeon).", "Together these used 43 vCPU-minutes."]}}